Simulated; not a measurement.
{"material": "amorphous Al₃O₃N", "defect": "Cl in place of O", "method": "These results are calculated by density functional theory, in the hybrid HSE06 unless a key names another functional. The film is modelled by 6 periodic cells, with no surface, which were chosen from 12 for a low energy and a wide gap. First the learned potential PET-MAD-S 1.6 quenched them from the melt at about 60 K/ps, with springs to keep hot anions from pairing. r²SCAN then aged each by keeping whichever of over 100 local disturbances lowered it, and r²SCAN+rVV10 relaxed it to zero stress. Plain r²SCAN then relaxed its atoms once more. Each site is a random O atom of a cell. The film only relaxes about the defect, and isn't melted or annealed with it, so an impurity that was there during growth may be bonded otherwise. Our plane-wave PAW DFT code relaxed each charge at fixed volume and spin, first in r²SCAN (500 eV) from distorted starts and from the neighbouring charges' structures, and then in HSE06 (450 eV) from the best of those, at the k-point (¼, ¼, ¼), with Γ too for the band edges. Spin–orbit coupling and zero-point motion are left out. Charged cells have Kumagai and Oba's correction, and vertical levels that of Gake et al., both in our own code, with the film's dielectric constants from perturbation theory in r²SCAN, at Γ in one to three of its cells.", "known_error": "In our tests, mostly on vacancies, H and main-group guests in oxides and nitrides, a site's thermodynamic level in HSE06 moved by 0.05 eV in VASP at the same structures (root mean square), by 0.2 in a cell four times as large, and by 0.2 with 60% more starts, which moved a mean of six sites by 0.1. Most hardly moved, and a few by 1 eV or more. Those starts moved HSE06's vertical levels by 0.4 eV, and formation energies in both HSE06 and r²SCAN by 0.2, apart from two sites in Si₃N₄. Where we compared them, HSE06's gaps of such cells lay from about 1.5 eV under measured ones (SiO₂ and AlN) to about 1 over (Nb₂O₅), so whether a level near an edge is in a real film's gap isn't settled.", "check_against_measurements": "We found no measured level of an identified defect in an amorphous nitride. In HSE06, eleven vertical levels in amorphous oxides were 0.9 eV from measured absorption, photoemission and detrapping energies (root mean square), which misses our bar of 0.6, though an absorption also has the attraction that these leave out. The error in a change was 1.2 eV, against 2.1 for predicting none. HSE06's thermodynamic levels in two silicate glasses failed against redox potentials in melts: under 80% of pairs were in order, and changes were worse than predicting none. A melt compensates each charge and these cells don't, and the errors follow the defect's charge, by about 1 eV for each unit.", "definitions": "A level is the Fermi level at which two relaxed charges are equal in energy, whatever barrier lies between them. A vertical level keeps the atoms of its first charge, and has no attraction between electron and hole. Each method's edges are its own highest filled and lowest empty levels of the same cell with nothing added. They can be tail states, and they and the film's own traps can lie on the miscoordinated atoms that a fast quench leaves. U is the level at which a charge gains an electron less that at which it loses one. It is given only at sites where every carrier is on or beside the defect, so its mean needn't be the difference of the mean levels. A carrier counts as spread if under about half of it lies in a sphere of 15 atoms' volume. So small a cell can't hold a shallow, hydrogen-like state. A state with no unpaired electron is spin-restricted. Each method has its own state of each charge, which is the lowest that it found, except that one with a spread carrier has to be 0.7 eV lower to count, and one with a carrier trapped elsewhere 0.5 eV. Charges that weren't tried can be lower, as the film itself can trap further carriers. A bond is any contact within 0.45 Å of the covalent radii's sum that no third atom bridges at over 80°. Formation energies have the Fermi level at the method's own valence edge, and exchange atoms with Cl₂ molecules and O₂ molecules. They leave out what the glass itself gained, where undoing the defect shows a gain. An atom's spin or share is that in its Voronoi cell.", "charges_tried": ["+1", "0", "−1"], "site": "4 of 6", "place_angstrom": [2.95, 9.04, 9.32], "bonds_of_the_O_that_was_there_in_r2scan": "Al at 1.76, Al at 1.79, Al at 1.92 Å", "the_host_cells_atoms_by_number_of_bonds_in_r2scan": {"Al": {"4": 29, "5": 16, "6": 3}, "N": {"4": 16}, "O": {"2": 1, "3": 42, "4": 5}}, "structure_before_relaxing_made_from_the_r2scan_host": {"lattice_angstrom": [[10.867, 0.032, 0.323], [0.03, 10.801, -0.168], [0.323, -0.176, 10.201]], "positions_angstrom": {"Al1": [8.42, 8.91, 3.01], "Al2": [0.63, 2.0, 0.18], "Al3": [10.52, 3.15, 3.04], "Al4": [3.74, 2.81, 6.39], "Al5": [0.48, 2.15, 5.44], "Al6": [8.41, 2.18, 0.56], "Al7": [3.02, 9.29, 7.43], "Al8": [0.79, 8.42, 1.9], "Al9": [9.64, 0.37, 3.91], "Al10": [4.62, 0.62, 4.37], "Al11": [5.89, 6.24, 8.7], "Al12": [7.12, 0.66, 9.19], "Al13": [9.98, 8.2, 4.77], "Al14": [3.56, 6.54, 3.0], "Al15": [8.2, 8.59, 8.22], "Al16": [5.69, 3.24, 8.76], "Al17": [5.46, 9.63, 2.67], "Al18": [10.38, 7.27, 10.14], "Al19": [1.35, 10.23, -0.14], "Al20": [2.68, 3.59, 2.05], "Al21": [4.5, 5.79, 6.05], "Al22": [10.77, 0.24, 8.13], "Al23": [1.92, 7.55, 5.52], "Al24": [1.2, 6.35, 7.61], "Al25": [5.73, 9.75, 7.4], "Al26": [9.29, 10.25, 0.43], "Al27": [5.04, 4.09, 3.75], "Al28": [6.62, 2.37, 5.86], "Al29": [2.7, 4.02, 9.02], "Al30": [7.94, 3.29, 3.18], "Al31": [1.66, 10.26, 5.07], "Al32": [8.18, 10.51, 6.19], "Al33": [10.55, 4.17, 10.3], "Al34": [7.48, 7.21, 5.86], "Al35": [1.64, 0.78, 2.92], "Al36": [6.42, 7.04, 2.78], "Al37": [2.02, 4.36, 4.89], "Al38": [6.06, 8.9, 0.35], "Al39": [4.64, 8.32, 5.11], "Al40": [8.88, 5.59, 8.17], "Al41": [1.63, 6.01, 0.58], "Al42": [3.98, 1.18, 9.07], "Al43": [7.18, 4.75, 0.64], "Al44": [5.55, 2.03, 1.54], "Al45": [8.78, 2.62, 7.37], "Al46": [3.51, 8.38, 0.39], "Al47": [9.34, 6.14, 2.41], "Al48": [10.34, 5.14, 5.7], "N49": [0.23, 3.69, 4.44], "N50": [5.63, 1.62, 9.89], "N51": [10.05, 7.76, 2.96], "N52": [3.91, 2.9, 8.22], "N53": [7.1, 3.12, 1.54], "N54": [10.97, 0.22, 9.98], "N55": [10.61, 5.93, 0.98], "N56": [6.92, 8.76, 1.93], "N57": [2.43, 7.35, 1.59], "N58": [1.17, 5.76, 5.88], "N59": [7.54, 6.77, 7.94], "N60": [4.01, 4.24, 5.27], "N61": [8.91, 9.77, 4.66], "N62": [9.94, 2.92, 1.15], "N63": [0.44, 0.64, 4.34], "N64": [1.34, 2.36, 2.03], "O65": [7.81, 0.49, 0.48], "O66": [2.09, 2.67, 5.9], "O67": [2.11, 5.72, 8.95], "O68": [8.9, 4.61, 9.66], "O69": [4.2, 10.71, 7.72], "O70": [7.63, 6.11, 1.67], "O71": [6.78, 3.27, 7.34], "O72": [4.57, 9.62, 1.08], "O73": [3.02, 9.17, 5.45], "O74": [9.3, 10.03, 7.61], "O75": [10.4, 6.51, 8.54], "O76": [9.11, 2.01, 3.49], "O77": [2.49, 4.97, 3.18], "O78": [5.52, 0.72, 2.81], "O79": [7.65, 7.43, 4.01], "O80": [5.82, 6.76, 5.47], "O81": [5.45, 9.88, 4.54], "O82": [6.18, 4.7, 9.68], "O83": [9.08, 8.48, 9.84], "O84": [1.08, 3.29, 9.18], "O85": [6.74, 9.51, 9.01], "O86": [9.31, 4.34, 6.97], "O87": [0.32, 8.61, 0.16], "O88": [7.3, 8.9, 6.58], "O89": [1.45, 10.5, 6.86], "O90": [1.86, 7.89, 7.26], "O91": [5.19, 5.62, 2.85], "O92": [9.16, 4.6, 3.26], "O93": [9.42, 10.27, 2.18], "O94": [5.35, 7.35, 9.99], "O95": [3.42, 6.83, 4.88], "O96": [2.98, 11.21, 3.88], "O97": [8.21, 1.59, 5.94], "O98": [1.47, 10.12, 1.73], "O99": [6.74, 0.4, 7.42], "O100": [2.67, 4.52, 0.56], "O101": [4.75, 7.98, 3.2], "O102": [4.67, 8.42, 7.0], "O103": [4.6, 5.6, 7.75], "O104": [4.98, 1.72, 5.66], "O105": [6.62, 3.4, 4.35], "O106": [4.33, 3.03, 2.46], "O107": [2.53, 0.9, 10.01], "O108": [0.8, 8.6, 4.63], "O109": [8.37, 2.02, 8.99], "O110": [9.38, 6.77, 5.74], "O111": [10.42, 1.8, 7.26], "Cl112": [2.95, 9.04, 9.32]}}, "gap_in_hse06_ev": 4.61, "gap_in_r2scan_ev": 3.72, "levels": [{"charges": "+1/0", "above_valence_edge_in_hse06_ev": 4.69, "below_conduction_edge_in_hse06_ev": -0.09, "above_valence_edge_in_r2scan_ev": 3.96, "notes_on_hse06": ["Here it lies above the conduction edge, so charge 0 is at best metastable.", "Here a carrier lies mainly on the film's atoms beyond the defect's first neighbours at charge 0, in a trap that the film has anyway or that the defect made."]}, {"charges": "0/−1", "above_valence_edge_in_hse06_ev": 4.39, "below_conduction_edge_in_hse06_ev": 0.21, "above_valence_edge_in_r2scan_ev": 3.84, "notes_on_hse06": ["Here a carrier lies mainly on the film's atoms beyond the defect's first neighbours at charge 0 and −1, in a trap that the film has anyway or that the defect made."]}, {"charges": "+1/−1", "above_valence_edge_in_hse06_ev": 4.54, "below_conduction_edge_in_hse06_ev": 0.06, "above_valence_edge_in_r2scan_ev": 3.9, "notes_on_hse06": ["Here a carrier lies mainly on the film's atoms beyond the defect's first neighbours at charge −1, in a trap that the film has anyway or that the defect made."]}], "states_in_hse06": [{"charge": "+1", "unpaired_electrons": 0, "lowest_of_the_charges_tried_at_fermi_levels": "below 4.54 eV", "formation_energy_in_hse06_ev": 1.35, "formation_energy_in_r2scan_ev": 2.08, "correction_included_in_hse06_ev": 0.31, "bonds_of_the_added_Cl": "Al at 2.24, Al at 2.32, Al at 2.42 Å", "unpaired_electrons_tried_in_either_method": [0], "starts": {"HSE06": 1, "r²SCAN": 9}, "largest_force_ev_per_angstrom": 0.031, "relaxed_positions_of_atoms_that_moved_over_0.15_angstrom": {"Al7": [3.01, 9.42, 7.1], "Al14": [3.54, 6.37, 3.09], "Al17": [5.68, 9.78, 2.64], "Al38": [6.21, 8.92, 0.35], "Al46": [3.9, 8.18, 1.16], "N57": [2.39, 7.26, 1.77], "O72": [4.75, 9.73, 1.1], "O73": [3.0, 9.2, 5.27], "O94": [5.56, 7.26, 10.27], "O101": [4.7, 7.93, 2.91], "O102": [4.63, 8.52, 6.86], "Cl112": [3.18, 8.68, 9.4]}}, {"charge": "0", "unpaired_electrons": 1, "carriers": "some trapped elsewhere in the film", "formation_energy_in_hse06_ev": 6.04, "formation_energy_in_r2scan_ev": 6.04, "bonds_of_the_added_Cl": "Al at 2.23, Al at 2.32, Al at 2.40 Å", "atoms_with_most_spin": [{"atom": "Al29", "spin": 0.24, "from_the_added_atom_angstrom": 4.6, "bonds": "O at 1.83, O at 1.85, N at 1.88, O at 1.91 Å"}, {"atom": "Al24", "spin": 0.22, "from_the_added_atom_angstrom": 3.6, "bonds": "O at 1.77, O at 1.78, O at 1.84, N at 1.89 Å"}], "other_minima": [{"uncorrected_energy_over_this_in_hse06_ev": 0.15, "unpaired_electrons": 1, "carriers": "some spread over the cell"}, {"uncorrected_energy_over_this_in_hse06_ev": 0.25, "unpaired_electrons": 1}], "unpaired_electrons_tried_in_either_method": [1], "starts": {"HSE06": 4, "r²SCAN": 14}, "largest_force_ev_per_angstrom": 0.026, "relaxed_positions_of_atoms_that_moved_over_0.15_angstrom": {"Al7": [2.99, 9.37, 7.12], "Al11": [5.95, 6.23, 8.84], "Al14": [3.53, 6.37, 3.11], "Al17": [5.66, 9.77, 2.65], "Al19": [1.27, 10.27, 0.0], "Al24": [1.33, 6.23, 7.52], "Al29": [2.7, 4.2, 8.87], "Al46": [3.86, 8.19, 1.17], "N57": [2.37, 7.28, 1.83], "N58": [1.07, 5.85, 5.68], "O67": [2.09, 5.93, 9.09], "O72": [4.73, 9.73, 1.12], "O73": [3.0, 9.21, 5.28], "O94": [5.53, 7.26, 10.29], "O101": [4.7, 7.94, 2.91], "O102": [4.63, 8.5, 6.88], "Cl112": [3.15, 8.7, 9.41]}}, {"charge": "−1", "unpaired_electrons": 0, "carriers": "some trapped elsewhere in the film", "lowest_of_the_charges_tried_at_fermi_levels": "above 4.54 eV", "formation_energy_in_hse06_ev": 10.44, "formation_energy_in_r2scan_ev": 9.88, "correction_included_in_hse06_ev": 0.15, "bonds_of_the_added_Cl": "Al at 2.30, Al at 2.32 Å", "shortest_new_or_shortened_unbridged_contacts_between_the_films_cations": ["Al7–Al19 at 2.52 Å"], "trapped_pairs": [{"what": "a pair of electrons", "mainly_on": [{"atom": "Al19", "share": 0.36, "from_the_added_atom_angstrom": 3.1, "bonds": "O at 1.91, N at 1.93, O at 2.03, Al at 2.52 Å"}, {"atom": "Al7", "share": 0.2, "from_the_added_atom_angstrom": 3.0, "bonds": "O at 1.87, O at 1.93, O at 1.94, O at 1.97, O at 2.22, Al at 2.52 Å"}]}], "other_minima": [{"uncorrected_energy_over_this_in_hse06_ev": 0.14, "unpaired_electrons": 0}, {"uncorrected_energy_over_this_in_hse06_ev": 0.88, "unpaired_electrons": 2}], "unpaired_electrons_tried_in_either_method": [0, 2], "starts": {"HSE06": 3, "r²SCAN": 23}, "largest_force_ev_per_angstrom": 0.013, "relaxed_positions_of_atoms_that_moved_over_0.15_angstrom": {"Al3": [10.66, 2.95, 3.04], "Al7": [2.88, 9.34, 7.39], "Al8": [0.64, 8.39, 1.97], "Al11": [6.05, 6.15, 8.82], "Al14": [3.44, 6.49, 3.13], "Al19": [1.34, 10.17, -0.7], "Al22": [10.65, 0.3, 8.07], "Al24": [1.11, 6.26, 7.45], "Al36": [6.52, 6.98, 2.53], "Al40": [8.94, 5.59, 8.01], "Al41": [1.73, 6.18, 0.48], "Al43": [7.32, 4.69, 0.54], "Al46": [3.22, 8.71, 1.61], "Al48": [10.19, 5.06, 5.39], "N57": [2.11, 7.22, 2.03], "N58": [1.02, 5.77, 5.69], "N64": [1.44, 2.28, 1.97], "O67": [1.93, 5.5, 8.77], "O68": [9.02, 4.59, 9.54], "O70": [7.78, 5.97, 1.67], "O77": [2.63, 4.82, 3.25], "O82": [6.3, 4.53, 9.65], "O86": [9.25, 4.33, 6.81], "O89": [1.25, 10.67, 6.66], "O91": [5.16, 5.78, 2.89], "O92": [9.18, 4.77, 3.57], "O94": [6.15, 6.99, 10.35], "O98": [1.8, 9.87, 1.91], "O101": [4.31, 8.24, 3.07], "O103": [4.73, 5.63, 7.84], "Cl112": [3.49, 7.55, 9.73]}}]}